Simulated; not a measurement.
{"formula": "ScCu8Au3", "space_group": "P3m1", "property": "plasma frequency and Fermi velocity", "method": {"name": "r²SCAN", "program": "The DFT code and BoltzTraP2 26.3.1", "known_error": "In our tests on 28 metals, its plasma frequencies missed the measured ones by 13% in the median and were mostly too high, most of all in the magnets Fe and FeSn, at 1.7 and 2.6 times the measured."}, "notes": ["BoltzTraP2 interpolated the bands from 348 irreducible k-points. The sums over the Fermi surface are at 300 K, without spin–orbit coupling. The plasma frequency is Drude's, unscreened. All electrons are taken to have one mean free path λ, which isn't calculated. Correlations that make electrons heavier are left out."], "structure": {"cell": {"a": 4.885, "c": 7.898}, "sites": [["Sc", "1a", 0, 0, 0], ["Cu", "1b", "1/3", "2/3", 0.0621], ["Cu", "1b", "1/3", "2/3", 0.5635], ["Cu", "3d", 0.1646, 0.8354, 0.3141], ["Cu", "3d", 0.5024, 0.4976, 0.8089], ["Au", "1a", 0, 0, 0.6304], ["Au", "1c", "2/3", "1/3", 0.118], ["Au", "1c", "2/3", "1/3", 0.4967]], "relaxed_in": "r²SCAN", "starting_structure": "a calculated one from the Alexandria database"}, "values": {"plasma_frequency_eV": 4.27, "rms_fermi_velocity_1e5_m_per_s": 5.36, "resistivity_times_mean_free_path_1e-16_ohm_m2": 16.2, "lowest_plasma_frequency_eV": 4.02, "highest_plasma_frequency_eV": 4.73, "resistivity_times_mean_free_path_along_best_axis_1e-16_ohm_m2": 14.5, "resistivity_times_mean_free_path_along_worst_axis_1e-16_ohm_m2": 17.3}, "ground_state": {"method": "r²SCAN", "program": "dft", "energy_above_hull_meV_per_atom": 80, "magnetic_order": "none"}, "notes_on_the_results": {"notes": ["The plasma frequency is 4.02 eV in the ab plane and 4.73 along c, with a root mean square of 4.27. On their own k-mesh, these sums have 0.33 states per eV and atom at the Fermi level.", "The resistivity times λ is 17.3 × 10⁻¹⁶ Ω m² in the ab plane and 14.5 along c, with a harmonic mean of 16.2."]}, "run_times": {"this_property": ["r²SCAN single point with band energies (12 atoms, 320 k-points, bands at 54 k-points): 61 s on 4 vCPUs (Intel Xeon).", "r²SCAN single point with band energies, 4 runs (12 atoms, 320 k-points): from 23 s (bands at 173 k-points) to 57 s (bands at 320 k-points) on 16 vCPUs, summing to 2.5 min.", "BoltzTraP2, band interpolation and Boltzmann transport, 3 runs (12 atoms, 6 bands): from 5 s (54 irreducible k-points) to 8 s (348 irreducible k-points) on 4 vCPUs (AMD EPYC), summing to 20 s.", "Together these used 45 vCPU-minutes."]}}